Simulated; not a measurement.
{"formula": "AgCdGaF6", "space_group": "P-31c", "property": "spin–orbit splittings at the band edges", "method": {"name": "r²SCAN with spin–orbit coupling", "program": "dft", "known_error": "In our tests on 11 semiconductors with no atom heavier than tellurium, r²SCAN's split-off energies were typically 5% under the measured ones (in Carrier and Wei, arXiv:cond-mat/0403409), while its gaps are usually too narrow, and its spin splittings have had only one test against measurement (Sakano et al., arXiv:1205.3005)."}, "notes": ["The bands, and so the gap, were made self-consistent with spin–orbit coupling, with no atom moved.", "The crystal has an inversion, which with time reversal keeps every level twofold, so no band's spins are split.", "The remaining notes are on the crystal's structure and ground state.", "r²SCAN puts Cu's and Ag's filled d levels too high, so such a compound's gap is typically 1 to 2 eV too narrow, and can close."], "structure": {"cell": {"a": 5.596, "c": 9.547}, "sites": [["Ag", "2b", 0, 0, 0], ["Cd", "2c", "1/3", "2/3", 0.25], ["Ga", "2d", "2/3", "1/3", 0.25], ["F", "12i", 0.0449, 0.3918, 0.6391]], "relaxed_in": "r²SCAN", "starting_structure": "a calculated one from the Alexandria database"}, "values": {"r²SCAN_gap_without_the_coupling_eV": 2.11, "r²SCAN_gap_with_the_coupling_eV": 2.03, "valence_top_at": "Γ", "conduction_bottom_at": "Γ", "valence_spin_splitting_meV": 0, "valence_spin_splitting_coefficient_α_eV_Å": 0, "conduction_spin_splitting_meV": 0, "conduction_spin_splitting_coefficient_α_eV_Å": 0}, "ground_state": {"method": "r²SCAN", "program": "dft", "energy_above_hull_meV_per_atom": 39, "magnetic_order": "none"}, "notes_on_the_results": {"notes": ["Without the coupling, neither edge is a threefold level that lies clear of the other bands, so no split-off energy is given."]}, "run_times": {"this_property": ["r²SCAN+SOC single point with band energies (18 atoms, 48 k-points, with a search for the band edges over many further k-points): 21 s on 16 vCPUs (Intel Xeon)."]}}